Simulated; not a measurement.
{"property": "core-level binding energies and their shifts (XPS)", "surface": "bare Ge(100), with buckled dimers (p(2×2))", "species": "SiHMe3 (trimethylsilane), adsorbed whole. 1 of its H is bonded to 1 Ge of the surface.", "structure_from": "r²SCAN+rVV10 in our DFT code relaxed it, after a search with a learned potential. It's the lowest structure found in which the adsorbate stays whole, and its reactions, which may lead lower, weren't searched for. In that functional it lies at -0.76 eV from the clean slab and the free adsorbate.", "series": ["Core levels after adsorption of trimethylsilyl compounds, Me3SiX, on bare Ge(100), with buckled dimers (p(2×2)), changing the group X", "Core levels after adsorption of the methylsilanes on bare Ge(100), with buckled dimers (p(2×2)), changing the number of methyl groups", "Core levels after adsorption of SiHMe3 on the bare (100) faces of group IV, changing the crystal", "Core levels after adsorption of SiHMe3 on Ge(100), changing how the surface is ended"], "slab": "The slab was cut from the bulk crystal, with 7 atomic layers and an H-capped back. The lowest 2 layers and their H are held. Here its cell has 56 Ge, 26 H, Si and 3 C in all, on 1.28 nm², which makes 0.78 of the added species per nm². The p(2×2) buckling stands in for the real face's closely related c(4×2).", "definition": "A binding energy is the energy that takes one electron out of that atom's core shell, with the other electrons relaxed and the nuclei held, as in the main line of an X-ray photoelectron spectrum (XPS). It counts from the clean face's vacuum level, with the substrate's own lines held where they are on the clean face, as spectra are aligned in practice. A measured spectrum counts from the sample's Fermi level, and so lies several eV lower, so it's the distances between the lines here, the substrate's included, that compare with one. A shift is this line less the other, so that a positive one is a higher binding energy. Its initial-state part is the change in the depth of the shell's Kohn–Sham level without a hole, and its final-state part is the rest, which is negative where the hole is better screened. Satellites, multiplets and vibrations are left out.", "method": "Plane-wave PAW DFT in VASP 6.6.1, in r²SCAN, HSE06 and PBEsol, all on that one structure, with a cutoff of 450 eV, real-space projectors, Gaussian smearing of 0.05 eV, a shifted 2×2 mesh, and the Coulomb kernel cut off across the vacuum. The PAW files are Ge_d, H, Si_GW and C. Each energy is the difference of two self-consistent total energies, with and without the hole (ΔSCF). The hole is spherical and has no spin, and the rest of the core is frozen. The runs have no spin. The electron leaves the slab. Our own classical correction turns the thin slab, with a hole in every cell, into a thick solid with one hole. It treats the hole as a charge in a layered dielectric (after Komsa and Pasquarello, Phys. Rev. Lett. 110, 095505, 2013), whose permittivity is the slab's own answer to a field in r²SCAN. With a hole the bands' fillings are held, with few or no empty bands, so VASP's warnings of too few bands and of their order are expected. The energy is minimised until a step gains under 3 meV, or for at most 16 steps (twice, if those still gain over 30), in PBEsol from the ground state's orbitals, and then in each other functional from the last one's. That aims at the state which grows out of the ground state, though where the hole pulls an empty level down, electrons can drift into it. Ge's 3d shell is in the valence, so a hole in its 3p shell stands in for one in 3d. HSE06 took one point of that mesh, plus r²SCAN's change from there to the whole mesh. Charges are Bader's, from critic2, and count the hole's own. They're only a rough guide to a shift, since a hole makes its atom's basin swell, and the border between two atoms of one element moves easily. So a species' gain of Bader electrons overstates what the hole draws from the slab, most of all where its atom is bonded to the surface. A bond here is a distance within about 0.4 Å of the sum of two covalent radii.", "scale": "The calculation gives only differences, so each functional is made to match one measured line of each element, which no shift depends on: Si 2p3/2 at 107.1 eV in SiH4 gas (our estimate from the 107.3 eV that Ozaki et al., 2016 give for Si 2p, which we take for the doublet's centre); C 1s at 290.84 eV in CH4 gas (as given by Wang and Chong, 2025); Ge 3d5/2 at 36.85 eV in GeH4 gas (our estimate from the unresolved doublet's 36.9 eV in Perry and Jolly, 1973, on a later calibration).", "known_errors": "Our lab check was on bare and ended faces of Si, Ge, diamond and SiC, small organic molecules on Si and Ge, and bare III–V faces. r²SCAN missed 31 measured shifts between two lines of one element in one sample by 0.12 eV on average, or 25% of their mean size (HSE06 by 0.12 eV and PBEsol by 0.14 eV), and by 0.6 at most, and had the right sign in 24 of the 25 of 0.2 eV or more. It missed 6 distances between lines of unlike elements by 0.17 eV on average, or 0.06% (HSE06 by 0.16 eV and PBEsol by 0.24 eV), and by 0.3 at most. In a change of those from one species or surface to another it missed by 0.23 eV, or 25% of the changes' mean size. That met our own marks. It had no case like this one, with such a species on this sort of substrate, so these values' errors may be larger. On the molecules by which we chose the PAW files, r²SCAN's shifts differed on average from those of all-electron PySCF, whose whole core relaxes, by 0.18 eV for Si (7%; 6 molecules; 0.11 eV in the final-state part alone), 0.05 eV for C (1%; 10 molecules; 0.03 eV in the final-state part alone) and 0.04 eV for Ge (1%; 5 molecules; 0.10 eV in the final-state part alone). In tests on a few insulators and semiconductors, a line moved by 0.03 eV on average and 0.16 at most with the holes twice as far apart, at the same coverage (21 holes, in PBEsol); by 0.03 eV on average and 0.10 at most with a thicker slab (9 holes, in PBEsol); by 0.01 eV on average and 0.08 at most with a finer k-mesh (15 holes, in PBEsol); by 0.03 eV on average and 0.13 at most with a cutoff of 600 eV and exact projectors (9 holes, in r²SCAN). No shift of a surface species from a free molecule was checked against measurements, and such a one also has the error of the face's vacuum level. The lines are for this coverage, and include the field of the species in the other cells. In three PBEsol tests outside metals, a quarter of the coverage moved a line by 0.14 to 0.37 eV, or 14 to 27% of the species' change to the vacuum level. A line also depends on its structure: bonds 0.02 Å shorter moved one molecule's Hf 4f by 0.22 eV.", "substrate": {"about": "Its own lines are of a hole on one atom near the clean slab's middle, which is only 4 Å under its outermost atoms, moved by their initial-state shifts to the mean of that element's atoms there.", "binding_energy_eV": {"Ge 3d5/2": {"r²SCAN": 33.8, "HSE06": 33.82, "PBEsol": 33.82}}, "standard_deviation_of_those_atoms'_levels_in_r²SCAN_eV": {"Ge": 0.07}, "electronic_permittivity_in_the_slab's_middle_in_r²SCAN": 16.2, "change_of_the_vacuum_level_from_the_clean_face's_in_r²SCAN_eV": -0.75}, "lines": [{"line": "Si 2p3/2", "atom": "Si1", "which_is": "Si in SiHMe3, bonded to H and 3 C", "atoms_like_it_with_itself": 1, "bond_lengths_ang": {"H": [1.56], "C": [1.85, 1.85, 1.86]}, "height_over_the_clean_face's_outermost_heavy_atom_ang": 2.2, "binding_energy_eV": {"r²SCAN": 105.58, "HSE06": 105.63, "PBEsol": 105.48}, "shifts": [{"from": "free SiHMe3's Si bonded to H and 3 C", "eV": {"r²SCAN": -0.38, "HSE06": -0.35, "PBEsol": -0.52}, "initial-state_part_in_r²SCAN_eV": 1.7, "final-state_part_in_r²SCAN_eV": -2.08}], "in_r²SCAN": {"bader_charge_without_and_with_the_hole_e": [2.73, 1.66], "species'_gain_of_bader_electrons_with_the_hole": 0.27, "correction_for_the_hole's_images_already_included_eV": 2.7}}, {"line": "C 1s", "atom": "C2", "which_is": "C in SiHMe3, bonded to 3 H and Si", "atoms_like_it_with_itself": 3, "bond_lengths_ang": {"H": [1.09, 1.09, 1.09], "Si": [1.85]}, "height_over_the_clean_face's_outermost_heavy_atom_ang": 2.0, "binding_energy_eV": {"r²SCAN": 289.18, "HSE06": 289.18, "PBEsol": 289.15}, "shifts": [{"from": "free SiHMe3's C bonded to 3 H and Si", "eV": {"r²SCAN": -0.74, "HSE06": -0.75, "PBEsol": -0.84}, "initial-state_part_in_r²SCAN_eV": 1.04, "final-state_part_in_r²SCAN_eV": -1.78}], "in_r²SCAN": {"bader_charge_without_and_with_the_hole_e": [-0.8, -1.44], "species'_gain_of_bader_electrons_with_the_hole": 0.16, "range_of_the_like_atoms'_initial-state_shifts_from_this_one_eV": [0.0, 0.15], "correction_for_the_hole's_images_already_included_eV": 2.72}}, {"line": "Ge 3d5/2", "atom": "Ge3", "which_is": "surface Ge bonded to H and 3 Ge", "atoms_like_it_with_itself": 1, "bond_lengths_ang": {"H": [1.81], "Ge": [2.46, 2.46, 2.57]}, "height_over_the_clean_face's_outermost_heavy_atom_ang": -0.7, "binding_energy_eV": {"r²SCAN": 34.16, "HSE06": 34.26, "PBEsol": 34.13}, "shifts": [{"from": "the substrate's own line", "eV": {"r²SCAN": 0.36, "HSE06": 0.44, "PBEsol": 0.31}, "initial-state_part_in_r²SCAN_eV": 0.31, "final-state_part_in_r²SCAN_eV": 0.05}], "in_r²SCAN": {"bader_charge_without_and_with_the_hole_e": [0.13, -0.09], "correction_for_the_hole's_images_already_included_eV": 2.26}}], "agreement_of_the_functionals": {"shifts_whose_sign_they_agree_on": 3, "shifts_whose_sign_they_disagree_on": 0, "their_mean_span": "0.13 eV, or 26% of the shifts' mean size"}, "clean_face's_top_atoms'_binding_energies_in_r²SCAN_eV": ["Ge bonded to 3 Ge, 0.0 Å deep: 33.29", "Ge bonded to 4 Ge, 1.6 Å deep: 33.65", "Ge bonded to 3 Ge, 0.8 Å deep: 33.86"], "structure": {"about": "In Å, with z along the outward normal. The atoms with lines are numbered, and the rest of the species and the slab's nearest atoms follow.", "cell_ang": [[11.313, 0.0, 0.0], [0.0, 11.313, 0.0], [0.0, 0.0, 25.0]], "atoms": ["Si1 0.00 0.00 0.00", "C2 1.80 0.41 -0.21", "Ge3 -1.20 1.18 -2.86", "H -0.73 0.73 -1.17", "C -0.77 0.78 1.50", "H -0.60 1.86 1.51", "H -0.34 0.36 2.41", "H -1.85 0.61 1.53", "H 1.98 1.48 -0.05", "H 2.15 0.14 -1.20", "H 2.39 -0.16 0.52", "C -0.41 -1.80 -0.19", "H -0.14 -2.16 -1.19", "H 0.15 -2.39 0.53", "H -1.48 -1.98 -0.04", "Ge -2.12 -0.90 -3.80", "Ge 0.89 2.10 -3.80", "Ge -2.94 2.93 -2.14", "Ge 2.76 -2.78 -2.19", "Ge 1.83 3.81 -2.20", "Ge -3.82 -1.85 -2.20", "Ge 3.67 -1.04 -3.79", "Ge 1.03 -3.69 -3.79", "Ge -3.37 0.52 -5.38", "Ge -0.53 3.35 -5.38"]}, "run_times": ["the ground state of a slab in VASP, in PBEsol and then r²SCAN, with its answer to a field (86 atoms): 1,188 s on 16 vCPUs (Intel Xeon).", "the ground state of a slab in VASP, in PBEsol and then r²SCAN and then HSE06 (86 atoms): 2,737 s on 16 vCPUs (AMD EPYC).", "a core hole of a slab in VASP, in PBEsol and then r²SCAN, 3 runs (86 atoms): 428 to 653 s each on 16 vCPUs (AMD EPYC).", "a core hole of a slab in VASP, in PBEsol and then r²SCAN and then HSE06, 3 runs (86 atoms): 1,148 to 1,501 s each on 16 vCPUs (AMD EPYC, Intel Xeon)."]}